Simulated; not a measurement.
{"formula": "NiCuZn", "space_group": "C2/c", "property": "orbital make-up of the electronic states", "method": {"name": "r²SCAN, with Löwdin's projections of the states", "program": "our DFT code", "known_error": "In our tests on 61 crystals, our DFT code and VASP agreed within 0.05 eV on a centre and 1 point on a share nine times in ten, but another choice of orbitals often changes a share by 10 to 60% of itself, and typically moves a centre by 0.1 eV, or by 0.3 for an early metal's d and 0.7 for a metal's p."}, "notes": ["Our DFT code projects the states on free atoms' orbitals, made orthogonal by Löwdin's method, and our own script averages over energy, so counts and shares are approximate.", "A shell's centre is the mean energy of the middle 80% of its filled states, over all its element's atoms, and its marks are the means around their 10% and 90% points. Its count includes its share of the bonds, so a formally empty shell has one too.", "In our tests against measurement (in arXiv:1505.05245 and arXiv:2007.11150), r²SCAN put the d states of Zn and Cd 1.6 to 3.2 eV too high.", "Energies are from the Fermi level, and states are counted down to −12 eV, or −17 for Zn 3d. A shell may have gaps between its marks, so its centre is a mean and needn't be a level. Weight in a distant band can pull a mark far out, and the centre too.", "Densities of states are of both spins, and are converged to about 5%, except beside narrow peaks and in dips. Those at the Fermi level are averaged over about 0.1 eV, so beside a steep edge they take in its tail."], "caution": "Some of these results are doubtful; see the notes after them.", "structure": {"cell": {"a": 4.367, "b": 7.627, "c": 4.388, "beta": 108.01}, "sites": [["Ni", "4e", 0, 0.2473, 0.25], ["Cu", "4e", 0, 0.5805, 0.25], ["Zn", "4e", 0, 0.9082, 0.25]], "relaxed_in": "r²SCAN", "starting_structure": "a calculated one from the Alexandria database"}, "values": {"filled_shells": {"Ni 3d": {"electrons_per_atom": 9.0, "centre_eV": -1.52, "lower_mark_eV": -3.4, "upper_mark_eV": -0.6}, "Cu 3d": {"electrons_per_atom": 9.8, "centre_eV": -3.17, "lower_mark_eV": -4.3, "upper_mark_eV": -1.7}, "Zn 3d": {"electrons_per_atom": 10.0, "centre_eV": -7.54, "lower_mark_eV": -7.9, "upper_mark_eV": -6.8}}, "states_at_the_fermi_level_per_eV_per_atom": 0.39, "mean_states_per_eV_per_atom_in_ranges_from_the_fermi_level": {"−1.5 to 0 eV": 1.47, "−0.3 to 0 eV": 0.46, "0 to 0.3 eV": 0.34, "0 to 1.5 eV": 0.32}, "shares_at_the_fermi_level_percent": {"Ni 3d": 48, "Cu 3d": 9, "Zn 3d": 1, "the rest": 41}, "states_at_the_fermi_level_per_eV_per_atom_of_its_element": {"Ni 3d": 0.57, "Cu 3d": 0.11, "Zn 3d": 0.011}}, "ground_state": {"method": "r²SCAN", "program": "our DFT code", "energy_above_hull_meV_per_atom": 54, "magnetic_order": "none"}, "notes_on_the_results": {"notes": ["Within 1.5 eV of the Fermi level the density of states, per eV and atom and averaged over about 0.1 eV, is highest (2.83) at −1.15 eV. It stays above half of that from −1.33 to −0.63 eV. Within 1.5 eV of the Fermi level it is lowest (0.26) at the upper end of that range.", "The rest of the states lies in shells that aren't named, such as most elements' outer s, or in no orbital, as between the atoms. At the Fermi level it is so large that the named shells are a poor description. Most metals' empty p shells aren't projected on, so their neighbours' counts and shares take in part of that weight."]}, "run_times": {"this_property": ["Our DFT code, r²SCAN single point with density of states (6 atoms, 900 k-points, 5,184-point k-mesh for the density of states): 27 s on 16 vCPUs (AMD EPYC)."]}}